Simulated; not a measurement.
{"formula": "Ag5VO4F2", "space_group": "Amm2", "property": "electric field gradients and quadrupole couplings", "method": {"name": "r²SCAN", "program": "dft", "known_error": "In our tests on 74 crystals, 83 quadrupole couplings of various elements lay typically 10% from the measured ones, and within 25% four times in five, though small ones can be far off."}, "notes": ["The gradients are for atoms at rest. Vzz is the tensor's principal value of largest size. A coupling is the size of eQVzz/h, for the isotope's tabulated quadrupole moment Q (Stone, IAEA, INDC(NDS)-0833, 2021). A site's number counts its element's sites in the structure's order.", "The remaining notes are on the crystal's structure and ground state.", "r²SCAN puts Cu's and Ag's filled d levels too high, so such a compound's gap is typically 0.8 to 1.5 eV too narrow, and can close."], "caution": "Some of these results are doubtful; see the notes after them.", "values": {"sites": {"Ag1": {"Vzz_1e21_V_per_m2": -10.2, "asymmetry": 0.4}, "Ag2": {"Vzz_1e21_V_per_m2": 8.03, "asymmetry": 0.12}, "V": {"Vzz_1e21_V_per_m2": 1.82, "asymmetry": 0.22, "Vzz_axis": "along a", "isotope": "51V", "quadrupole_coupling_size_MHz": 2.29, "highest_NQR_line_MHz": 0.489}, "O1": {"Vzz_1e21_V_per_m2": 3.99, "asymmetry": 0.33, "isotope": "17O", "quadrupole_coupling_size_MHz": 2.47, "highest_NQR_line_MHz": 0.726}, "O2": {"Vzz_1e21_V_per_m2": -1.62, "asymmetry": 0.89, "isotope": "17O", "quadrupole_coupling_size_MHz": 1.0, "highest_NQR_line_MHz": 0.27}, "F": {"Vzz_1e21_V_per_m2": -3.38, "asymmetry": 0.61}}}, "structure": {"cell": {"a": 6.962, "b": 8.994, "c": 5.486}, "sites": [["Ag", "2a", 0, 0, 0], ["Ag", "8f", 0.2508, 0.1645, 0.3723], ["V", "2b", 0.5, 0, 0.8457], ["O", "4c", 0.3033, 0, 0.0364], ["O", "4e", 0.5, 0.1568, 0.6656], ["F", "4d", 0, 0.1875, 0.6635]], "relaxed_in": "r²SCAN", "starting_structure": "a calculated one from the Alexandria database"}, "ground_state": {"method": "r²SCAN", "program": "dft", "energy_above_hull_meV_per_atom": 24, "magnetic_order": "none"}, "notes_on_the_results": {"notes": ["By Löwdin's projections, V's d orbitals hold 3.30 electrons, and dxy + dx²−y² − (dxz + dyz)/2 − dz² is +0.03, with z along the axis of Vzz. These counts move charge from anions to cations, so they compare only between sites with like neighbours, and to about 0.03 electron. A positive imbalance makes Vzz more positive, but uneven p orbitals, which aren't counted, often outweigh it.", "Where the asymmetry is near 1, Vzz's sign and axis say little."]}, "run_times": {"this_property": ["r²SCAN single point with electric field gradients (12 atoms, 240 k-points): 24 s on 4 vCPUs (AMD EPYC).", "r²SCAN single point (12 atoms, 240 k-points): 27 s on 4 vCPUs (AMD EPYC).", "Together these used 3.4 vCPU-minutes."]}}